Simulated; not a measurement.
{"fragment": "SiH3SiHSiH3", "formula": "Si3H7", "covered_by": "F*, 24 in the cell, or 15.7 a nm²", "face": "TaSi₂(10-12)", "about": "Part of a network of reactions for the thermal atomic layer deposition of TaSi2 on itself. The slab was cut from the crystal at rev-vdW-DF2's lattice (a = 4.800, c = 6.586 Å), and is 7.6 Å thick, with its lowest 52% of atoms held and Si outermost. In rev-vdW-DF2 it had the lowest surface energy of 24 endings of 6 low-index faces that aren't polar, each in its smallest cell, at chemical potentials midway between those of the film's equilibria with its two neighbouring solids. In rev-vdW-DF2's tests of this slab with Cl, CO and an adatom, a finer k-mesh than the energies' moved an energy of adsorption by up to 0.009 eV (0.6%), a wider cell (where the site was the same) by 0.01 eV (0.7%), and more held layers by 0.06 eV (3.8%), where the percentages are of those energies' mean size.", "method": "Plane-wave PAW DFT in our DFT code. rev-vdW-DF2 made the structures and vibrations, from starts that learned potentials proposed, and r²SCAN+rVV10, optB88-vdW and RPBE are single points on those structures. optB88-vdW is close kin to rev-vdW-DF2, so their agreement shows little. RPBE has no dispersion, so it binds large fragments too weakly, to the slab and to each other. A star marks what is adsorbed. Energies are electronic, with no zero-point energy unless they say so. PET-MAD ran with D3 dispersion. The slab is Ta27Si60, with its lowest 45 atoms held, in a cell of 1.53 nm² by 27.5 Å, with a dipole correction. Its k-mesh is 2×2 shifted for structures and 3×3 shifted for energies, which are extrapolated from a Gaussian smearing of 0.2 eV. Each energy had a search for lower electronic states. rev-vdW-DF2's also tested for a magnet, and the other methods have spin only where it found one. In a bond or a structure the slab's atoms are marked (s) and the layer's (l), and z is from the slab's highest atom under the layer alone. Atoms count as bonded within 1.22 times the sum of their covalent radii plus 0.1 Å, and hollows of different stacking aren't told apart. Wavenumbers are with the slab held still, so by the reduced mass the stretch of a bond to one of its atoms is too low, by up to about half where that atom is much the lighter. The layer is held still too, so the stretch of a heavy atom's bond to one of its light atoms can be several times too low. The layer's copies are spectators, and whatever the equation names is added to them. Every structure has that same count, which stay whole on the slab but are arranged anew, and its energy is taken against the layer alone, as its own search arranged it, which needn't be the lowest way. What is added can squeeze the spectators into the rest of a small cell, which can cost more than on a wide face at this coverage. Only a metal atom that is added, bare or in a complex, may bond to spectators, and not if one of its ligands is their like. Any other bond to one counts as another species, and so as another step. Whether such a layer would form, or last at a process's temperature, isn't tested here.", "the_layer_alone_in_rev-vdW-DF2": {"copies_by_their_bonds": {"F to 1 Si": 12, "F to 1 Si and 1 Ta": 11, "F to 2 Si": 1}, "it_rebuilds_the_face": "It moves atoms of the slab by up to about 1.8 Å."}, "known_errors": ["Against 9 binding energies of H, O and small molecules on Ru, Rh and Ir, derived from measurements, the mean absolute error was 0.33 eV (29% of the mean size) in rev-vdW-DF2, 0.49 (43%) in r²SCAN+rVV10, 0.33 (29%) in optB88-vdW and 0.29 (25%) in RPBE. In rev-vdW-DF2, all of them were too strong. RPBE's error is mostly that of NH₃ and two alkanes, which it binds too weakly or not at all. In rev-vdW-DF2, 7 differences between them of over 0.2 eV (0.61 on average) were 25% off, and 100% had the right sign. So rev-vdW-DF2 missed our pass mark (0.2 eV and 25%, with differences under 50% off and 85% right in sign). Trends between faces are barely tested. No measured case had a halogen, a precursor or a large ligand, or was on Mo or a compound.", "That check is of clean faces. Among spectators only two values were checked, water's binding among O on Ru and CO's barrier to burning among O on Rh (with 0.44 of a layer, against the measured 0.5), and the mean absolute error was 0.18 eV (20% of the mean size) in rev-vdW-DF2, 0.33 (37%) in r²SCAN+rVV10, 0.18 (21%) in optB88-vdW and 0.27 (30%) in RPBE. These are too few for a pass.", "A lower arrangement may exist. A fragment that is no step's reactant has seldom had such a start.", "Of 161 random states and tops on covered faces, a search twice as long from another seed found one lower by over 0.1 eV for 29 (18%), by 1.12 eV at most, and only a higher one for 25. It found one for 1 of the 2 that had none.", "In 14 random cases with no spin in the narrower cells, VASP's r²SCAN+rVV10 gave the saddles' heights over their two ends within 0.008 eV of this program's on average (1.0% of their mean size), and 0.04 eV at worst."], "search": "The learned potential PET-MAD relaxed 118 starts, and then 64 changes to the lowest. Some were set aside, as it broke up (30 starts); one of the slab's atoms left its site (25 starts); it bonded to a spectator (10 starts); a spectator rose out of contact with the slab (8 starts). Another learned potential relaxed the lowest again. DFT relaxed 3 of the proposed structures.", "reaction": "3 SiH4(g) → SiH3SiHSiH3* + 2.5 H2(g)", "its_energy_eV": {"covered": {"rev-vdW-DF2": -0.01, "r²SCAN+rVV10": 0.18, "optB88-vdW": -0.28, "RPBE": 0.86, "range": "1.14 eV, 343% of their mean size (0.46 eV without RPBE)", "signs": "differ"}, "clean": {"rev-vdW-DF2": -1.43, "r²SCAN+rVV10": -1.47, "optB88-vdW": -1.21, "RPBE": -0.2}}, "rise_from_the_clean_face_eV": {"rev-vdW-DF2": 1.42, "r²SCAN+rVV10": 1.65, "optB88-vdW": 0.92, "RPBE": 1.07, "range": "0.73 eV, 58% of their mean size (0.73 eV without RPBE)", "signs": "agree"}, "in_rev-vdW-DF2": {"bonded": "Si to 1 Si", "bonded_on_the_clean_face": "Si to 1 Si and 2 Ta; H to 1 Ta; Si to 1 Si and 1 Ta", "bonds_to_the_slab_Å": {"Si5–Si(s)": [2.37]}, "own_bonds_Å": {"Si1–H2": 1.49, "Si1–H3": 1.49, "Si1–H4": 1.49, "Si1–Si5": 2.36, "Si5–H6": 1.5, "Si5–Si7": 2.36, "Si7–H8": 1.49, "Si7–H9": 1.49, "Si7–H10": 1.49}, "bader_charge_e": 0.37, "bader_charges_e": {"Si1": 2.06, "Si5": 0.64, "Si7": 2.06}, "work_function_eV": {"the_layer_alone": 6.24, "with_it": 5.76}, "wavenumbers_cm-1": "41 51 67 98 105 128 151 170 244 392 423 433 489 510 541 640 655 826 852 906 914 917 922 2119 2148 2152 2173 2176 2191 2212", "to_the_nearest_spectators_Å": ["H4–F(l) 2.51", "H9–F(l) 3.06", "Si5–F(l) 3.18"], "structure_Å": "Si1 0.00 0.00 3.03; H2 1.46 -0.01 3.30; H3 -0.74 0.04 4.32; H4 -0.40 -1.20 2.25; Si5 -0.52 2.03 1.95; H6 -2.01 2.24 1.97; Si7 0.67 3.72 3.10; H8 1.09 3.12 4.40; H9 1.89 4.09 2.32; H10 -0.18 4.92 3.35; Si(s) 0.03 1.94 -0.36; F(l) -2.40 -2.03 0.99; F(l) 3.14 5.08 -0.29; F(l) 1.19 3.22 -0.45"}, "doubts": ["Some of these results are doubtful; see the notes after them."], "notes_on_the_results": {"doubts": ["SiH3SiHSiH3*, with the layer, moves an atom of the slab by about 1.78 Å, so it doesn't simply lie on the face as that was cut.", "In rev-vdW-DF2 1 of 5 starts of SiH3SiHSiH3* on the clean face didn't stay as they were. The lowest of those became SiH3SiH* + SiH3*, 0.28 eV below the given state, which may be short-lived."]}, "run_times": ["a search for a fragment's layers with the learned potential PET-MAD (123 atoms): 4,101 s on 16 vCPUs (AMD EPYC).", "anneals by molecular dynamics, and relaxations with a learned potential, and not DFT (111 atoms): 147 s on one shared H100.", "relaxations with a learned potential, and not DFT, 2 runs (111 to 121 atoms): 1 to 2 s each on one shared H100.", "rev-vdW-DF2 relaxation of a slab in our DFT code, 8 runs (111 to 121 atoms): 88 to 431 s each on 16 vCPUs (AMD EPYC, Intel Xeon).", "rev-vdW-DF2 single point on a slab in our DFT code, with a search for lower electronic states, 6 runs (111 to 121 atoms): 43 to 1,135 s each on 16 vCPUs (AMD EPYC, Intel Xeon).", "a search for a fragment's poses with the learned potential PET-MAD (97 atoms): 691 s on 16 vCPUs (AMD EPYC).", "a search for a fragment's poses among spectators with the learned potential PET-MAD (121 atoms): 1,152 s on 16 vCPUs (Intel Xeon).", "r²SCAN+rVV10 single point on a slab in our DFT code, with a search for lower electronic states, 3 runs (111 to 121 atoms): 226 to 655 s each on 16 vCPUs (AMD EPYC, Intel Xeon).", "optB88-vdW single point on a slab in our DFT code, with a search for lower electronic states, 3 runs (111 to 121 atoms): 72 to 88 s each on 16 vCPUs (AMD EPYC).", "RPBE single point on a slab in our DFT code, with a search for lower electronic states, 3 runs (111 to 121 atoms): 60 to 109 s each on 16 vCPUs (AMD EPYC, Intel Xeon).", "rev-vdW-DF2 force constants of an adsorbate by finite differences in our DFT code, 2 runs (121 atoms): 792 to 1,738 s each on 16 vCPUs (AMD EPYC, Intel Xeon)."]}